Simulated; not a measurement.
{"title": "Diffusion of Co through Ru₂Al₃, by Al vacancies", "series": ["Co in intermetallic compounds, on a host atom's site", "Guests in Ru₂Al₃, on the Al site"], "method": "Plane-wave PAW DFT in our DFT code, in a neutral periodic cell of the ideal crystal, of fixed size, at 0 K, with no zero-point energy or spin–orbit coupling. The learned potential PET-MAD-S 1.6 proposed starting structures, and gives none of the values. r²SCAN relaxed them with quicker settings: a 2×2×2 k-mesh, a smearing of 0.2 eV, coarser grids, larger cores for a host's late metals, and plane waves that fade out around 390 eV. r²SCAN's energies are single points at those structures, on a 5×5×5 mesh (interpolated from a coarser one) with that cutoff at 510 eV and a search for lower electronic and magnetic states, and are extrapolated from a smearing of 0.1 eV to none. PBEsol, RPBE and optB86b-vdW gave single points on the coarse mesh, with spin only where r²SCAN has moments and with those structures stretched to each one's own lattice, and take r²SCAN's correction for the mesh.", "search": "The potential found 29 forms and tried 78 paths between them. r²SCAN then made 31 relaxations, screened the saddles that could matter by single points, and made 6 climbing-image elastic bands, from bent starts. No saddle's vibrations were calculated. The search allows one vacancy, within 5.0 Å of the guest, and at most one host atom on a wrong site, so it leaves out clusters of vacancies. This is diffusion through the perfect lattice, while in a real film grain boundaries are often much faster.", "definitions": "The migration barrier is the highest saddle of the lowest path found on which the guest can travel without end, over the defect's lowest form. The pair has to travel as a whole, so the vacancy must also get round the guest, or leave it and come back. A binding energy is positive where the two attract. The activation energies are the highest saddle over the lone guest on its site, with and without the cost of making the vacancy, and hold at low temperature while few guests are paired. But where a vacancy costs less than the binding energy, most guests on these sites are paired in equilibrium, so the one with equilibrium vacancies counts from the pair, and equals the migration barrier. Clusters aren't allowed for. A guest that prefers another sort of site has to pay that difference too. A removed host atom goes to a reservoir at either of two limits. Each is where the host meets that pure element (hexagonal close-packed Ru; face-centred cubic Al) or, if that comes first, where the other element's vacancies cost nothing. Each method has its own limits, which are named as in r²SCAN. These are outer bounds, which ignore antisites, the host's other compounds and any that the guest would form. A relaxation volume is by how much the defect would swell the crystal at a fixed shape (which the bulk modulus also assumes), and directions are on the conventional cell's three axes.", "known_errors": "Against measurements, the main method's activation energies with equilibrium vacancies, taken at a pure element's chemical potential or midway between the two and not at these records' narrower limits, were 51% off on average (2.25 eV, and at worst 101% too high, for Mo in MoSi₂) for 10 cases in TiC, ZrC, NbC, NiAl, MoSi₂, TiSi₂, CoSi₂ and TiN, and 9 were too high. That misses our mark for the values. The other functionals erred alike. The cell's size and the search's limits explain a part. The rest, which wasn't tested, is probably that real samples are off stoichiometry, and diffuse by clusters of defects or along boundaries. So diffusion in a real film may be many decades faster. The barrier wasn't checked apart from the other terms. In tests, a final mesh 1.6 times as dense moved 9 barriers by 0.01 eV on average (0.4% of their size, and 0.03 eV at most), and 21 vacancies' formation energies by 0.03 eV on average (1.4% of their size, and 0.13 eV at most). Cells of twice the size moved 14 barriers by 0.09 eV on average (3.0% of their size, and 0.39 eV at most), and 12 vacancies' formation energies by 0.07 eV on average (2.3% of their size, and 0.29 eV at most). VASP in our DFT code's place moved 7 barriers by 0.01 eV on average (0.3% of their size, and 0.02 eV at most), and 4 vacancies' formation energies by 0.01 eV on average (0.3% of their size, and 0.02 eV at most). The search can miss a lower path or form. Of 53 routes that a test searched again, twice as hard and with other potentials, 4 ended with a saddle or a resting form over 0.1 eV lower, and 2 with one that much higher, by up to 23% of the barrier. Binding energies are less sure in proportion. The denser mesh moved 7 of them by 0.03 eV on average (9% of their size, and 0.06 eV at most), and the larger cells moved 10 by 0.04 eV (10%, and 0.14 eV at most).", "doubts": ["Some of these results are doubtful; see the notes after them."], "host": {"name": "Ru₂Al₃", "structure": "Os₂Al₃ type", "space_group": "I4/mmm (139)", "r²SCAN lattice constants, Å": [3.077, 3.077, 14.287], "r²SCAN bulk modulus, GPa": 194, "supercell": "125 sites, at least 13.01 Å from their images", "formation energy, eV per atom": {"r²SCAN": -0.77, "PBEsol": -0.67, "RPBE": -0.67, "optB86b-vdW": -0.67}, "r²SCAN mean Bader charges, e": {"Ru": -2.96, "Al": 1.98}, "r²SCAN chemical potentials, in eV from the pure elements'": {"Ru-rich": {"Ru": 0.0, "Al": -1.28}, "Al-rich": {"Ru": -1.92, "Al": 0.0}}}, "values": {"migration barrier, eV": {"r²SCAN": 1.04, "PBEsol": 0.93, "RPBE": 0.89, "optB86b-vdW": 0.89}, "vacancy's formation energy, eV": {"against pure Al": {"r²SCAN": 3.28, "PBEsol": 3.15, "RPBE": 2.9, "optB86b-vdW": 2.98}, "Ru-rich": {"r²SCAN": 2.0, "PBEsol": 2.03, "RPBE": 1.77, "optB86b-vdW": 1.87}, "Al-rich": {"r²SCAN": 3.28, "PBEsol": 3.15, "RPBE": 2.9, "optB86b-vdW": 2.98}}, "activation energy with equilibrium vacancies, eV": {"Ru-rich": {"r²SCAN": 2.91, "PBEsol": 2.77, "RPBE": 2.49, "optB86b-vdW": 2.58}, "Al-rich": {"r²SCAN": 4.19, "PBEsol": 3.89, "RPBE": 3.61, "optB86b-vdW": 3.7}}, "binding energy of the lowest pair, eV": {"r²SCAN": 0.13, "PBEsol": 0.19, "RPBE": 0.17, "optB86b-vdW": 0.17}, "activation energy at a fixed concentration of vacancies, eV": {"r²SCAN": 0.91, "PBEsol": 0.74, "RPBE": 0.71, "optB86b-vdW": 0.72}, "the path's highest hop that moves the guest": {"in which": "the guest moves 2.4 Å", "its top over the lowest pair, eV": {"r²SCAN": 0.64, "PBEsol": 0.49, "RPBE": 0.42, "optB86b-vdW": 0.44}}, "directions": "That barrier is for travel within the (0 0 1) plane or any equivalent. A vacancy that goes further than 5.0 Å from the guest wasn't tried, and might open more directions at that barrier.", "migration barrier in all three dimensions (an upper bound), eV": {"r²SCAN": 3.06, "PBEsol": 3.15, "RPBE": 2.87, "optB86b-vdW": 3.02}, "agreement": "r²SCAN, PBEsol, RPBE and optB86b-vdW put the migration barrier from 0.89 to 1.04 eV, a spread of 14% of r²SCAN's value."}, "rates": {"about": "Each is log₁₀ of a rate in s⁻¹, as ν exp(−E/kT) with that functional's energy. ν is 5.6 THz, the frequency in a sine-shaped well of the limiting hop's r²SCAN height, length and mass. That leaves out the entropy and the number of equivalent hops, which can add two or more decades, and an error of 0.1 eV is 0.75 decades at 400 °C.", "one pair's passages over the highest saddle": {"100 °C": {"r²SCAN": -1.3, "PBEsol": 0.1, "RPBE": 0.8, "optB86b-vdW": 0.8}, "400 °C": {"r²SCAN": 4.9, "PBEsol": 5.8, "RPBE": 6.1, "optB86b-vdW": 6.1}, "800 °C": {"r²SCAN": 7.8, "PBEsol": 8.4, "RPBE": 8.6, "optB86b-vdW": 8.6}}}, "the lowest form, in r²SCAN": {"form": "The guest is on a site of Al, 0.06 Å from its centre. Empty site: Al (3.1 Å from the guest).", "guest's nearest atoms' distances, Å": {"Ru": [2.49, 2.49, 2.55, 2.55, 2.96], "Al": [2.57, 2.57, 2.6, 2.6, 2.86, 3.02, 3.03, 3.09]}, "guest's Bader charge, e": -0.42, "guest's Bader volume, Å³": 13.8, "guest's moment, μB": 1.93, "relaxation volume, Å³": -8.8, "atoms around the guest (x y z from it, Å)": "Ru 1.54 -1.45 1.31; Ru 1.54 1.45 1.31; Ru -1.55 1.53 1.33; Ru -1.55 -1.53 1.33; Al 1.54 1.39 -1.51; Al 1.54 -1.39 -1.51; Al -1.49 1.47 -1.55; Al -1.49 -1.47 -1.55; Al -0.04 0.00 2.85; Ru 0.00 0.00 -2.96; Al 0.01 3.02 0.05; Al 0.01 -3.03 0.05; Al -3.08 0.00 0.06"}, "the highest saddle, in r²SCAN": {"on a hop in which": "an atom of Al moves 2.43 Å", "that atom's nearest atoms' distances, Å": {"Ru": [2.44, 2.47, 2.98, 3.06], "Co": [2.51], "Al": [2.55, 2.61, 2.61]}, "guest's nearest atoms' distances, Å": {"Ru": [2.48, 2.5, 2.55, 2.61, 2.91], "Al": [2.51, 2.58, 2.6, 2.7, 2.84, 2.93, 3.04, 3.08]}, "guest's Bader charge, e": -0.3, "guest's Bader volume, Å³": 13.4, "guest's moment, μB": 1.97, "relaxation volume, Å³": -7.9, "atoms around the guest (x y z from it, Å)": "Ru 1.59 1.46 1.23; Ru -1.50 -1.51 1.31; Al 2.31 -0.69 -0.70; Ru -1.52 1.56 1.33; Al -1.43 1.48 -1.56; Al -1.46 -1.46 -1.57; Ru 1.54 -1.52 1.46; Al 1.52 1.57 -1.58; Al 0.00 0.05 2.84; Ru 0.09 -0.02 -2.91; Al 0.12 -2.93 -0.02; Al -3.04 0.02 0.05; Al 0.02 3.08 0.05"}, "path": {"about": "Energies here are r²SCAN's with the quicker settings, over form A, which is the lowest with the final ones. These hops can be repeated without end, and each round advances the guest by 1.54 Å along [0 1 0] on average.", "forms": {"A": {"energy, eV": 0.0, "form": "The guest is on a site of Al, 0.06 Å from its centre. Empty site: Al (3.1 Å from the guest)."}, "B": {"energy, eV": 0.32, "form": "The guest is on a site of Al, 0.15 Å from its centre. Empty site: Al (2.6 Å from the guest)."}}, "hops": [{"from": "A", "to": "B", "in which": "an atom of Al moves 2.43 Å", "top, eV": 1.04}, {"from": "B", "to": "B", "in which": "the guest moves 2.4 Å", "top, eV": 0.66}, {"from": "B", "to": "A", "in which": "an atom of Al moves 2.43 Å", "top, eV": 1.04}]}, "notes_on_the_results": {"doubts": ["A host atom's hop limits the path, and atoms can take wrong sites well under its top. Cycles with two host atoms on wrong sites weren't tried, so the barrier is an upper bound."]}, "run_times": ["r²SCAN relaxation of the perfect supercell, in our DFT code (125 atoms): 48 s on 16 vCPUs (AMD EPYC).", "r²SCAN single points at the full cutoff, on the fine mesh with a search for lower electronic states, and on the coarse mesh, in our DFT code, 8 runs (124 to 125 atoms): 30 to 46 s each on one H100.", "single points in PBEsol, RPBE, optB86b-vdW, in our DFT code, 4 runs (124 to 125 atoms): 14 to 123 s each on one H100.", "relaxations of a reference crystal or molecule in each functional, in our DFT code, 8 runs (1 to 5 atoms): 6 to 80 s each on 8 vCPUs (AMD EPYC, AMD EPYC 9755, Intel Xeon).", "a search for forms and paths with the learned potential PET-MAD-S 1.6, which only proposes structures (124 atoms): 1,384 s on 8 vCPUs (AMD EPYC).", "a stretch of the search for the lowest path, which is many r²SCAN relaxations and elastic bands, in our DFT code (124 atoms): 490 s on one H100.", "a search for single sites' forms with the learned potential PET-MAD-S 1.6, which only proposes structures, 2 runs (124 to 125 atoms): 107 to 643 s each on 4 vCPUs (AMD EPYC).", "r²SCAN relaxations of one site, in our DFT code, 2 runs (124 to 125 atoms): 258 to 296 s each on 8 vCPUs (AMD EPYC, AMD EPYC 9755)."]}